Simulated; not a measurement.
{"formula": "Rh4Pt5Cu", "space_group": "P4/mmm", "property": "orbital make-up of the electronic states", "method": {"name": "r²SCAN, with Löwdin's projections of the states", "program": "our DFT code", "known_error": "In our tests on 61 crystals, our DFT code and VASP agreed within 0.05 eV on a centre and 1 point on a share nine times in ten, but another choice of orbitals often changes a share by 10 to 60% of itself, and typically moves a centre by 0.1 eV, or by 0.3 for an early metal's d and 0.7 for a metal's p."}, "notes": ["Our DFT code projects the states on free atoms' orbitals, made orthogonal by Löwdin's method, and our own script averages over energy, so counts and shares are approximate.", "A shell's centre is the mean energy of the middle 80% of its filled states, over all its element's atoms, and its marks are the means around their 10% and 90% points. Its count includes its share of the bonds, so a formally empty shell has one too.", "Energies are from the Fermi level, and states are counted down to −12 eV. A shell may have gaps between its marks, so its centre is a mean and needn't be a level. Weight in a distant band can pull a mark far out, and the centre too.", "Densities of states are of both spins, and are converged to about 5%, except beside narrow peaks and in dips. Those at the Fermi level are averaged over about 0.1 eV, so beside a steep edge they take in its tail.", "The rest of the states lies in shells that aren't named, such as most elements' outer s, or in no orbital, as between the atoms. Most metals' empty p shells aren't projected on, so their neighbours' counts and shares take in part of that weight.", "These states are calculated without spin–orbit coupling, which would split Pt 5d.", "The remaining notes are on the crystal's structure and ground state.", "The magnetic orders were compared without spin–orbit coupling, which is strong on Rh, and can change which is lowest.", "r²SCAN can give a metal moments that are too large, or that the real one lacks, and can choose the wrong order."], "caution": "The crystal's structure or ground state is in some doubt; see the notes after the results.", "values": {"filled_shells": {"Rh 4d": {"electrons_per_atom": 8.2, "centre_eV": -2.85, "lower_mark_eV": -5.8, "upper_mark_eV": -0.5}, "Pt 5d": {"electrons_per_atom": 8.9, "centre_eV": -3.69, "lower_mark_eV": -6.0, "upper_mark_eV": -0.9}, "Cu 3d": {"electrons_per_atom": 9.7, "centre_eV": -2.48, "lower_mark_eV": -4.4, "upper_mark_eV": -1.1}}, "states_at_the_fermi_level_per_eV_per_atom": 1.17, "mean_states_per_eV_per_atom_in_ranges_from_the_fermi_level": {"−1.5 to 0 eV": 1.28, "−0.3 to 0 eV": 1.27, "0 to 0.3 eV": 1.31, "0 to 1.5 eV": 0.72}, "shares_at_the_fermi_level_percent": {"Rh 4d": 52, "Pt 5d": 41, "Cu 3d": 3, "the rest": 5}, "states_at_the_fermi_level_per_eV_per_atom_of_its_element": {"Rh 4d": 1.52, "Pt 5d": 0.95, "Cu 3d": 0.29}}, "structure": {"cell": {"a": 2.739, "c": 19.146}, "sites": [["Rh", "2g", 0, 0, 0.1023], ["Rh", "2g", 0, 0, 0.3041], ["Pt", "1c", 0.5, 0.5, 0], ["Pt", "2h", 0.5, 0.5, 0.2033], ["Pt", "2h", 0.5, 0.5, 0.4055], ["Cu", "1b", 0, 0, 0.5]], "relaxed_in": "r²SCAN", "starting_structure": "a calculated one from the Alexandria database"}, "ground_state": {"method": "r²SCAN", "program": "our DFT code", "energy_above_hull_meV_per_atom": 22, "magnetic_order": "ferrimagnetic", "kind_of_order_is_decided_in_this_method": false}, "notes_on_the_results": {"notes": ["Within 1.5 eV of the Fermi level the density of states, per eV and atom and averaged over about 0.1 eV, is highest (1.42) at the lower end of that range. Within 1.5 eV of the Fermi level it is lowest (0.25) at the upper end of that range.", "The remaining notes are on the crystal's structure and ground state.", "The magnetic order is undecided, since the lowest states are too close to rank with confidence."]}, "run_times": {"this_property": ["Our DFT code, r²SCAN single point with density of states, 2 runs (10 atoms, 2,304-point k-mesh for the density of states, spin-polarised): 77 s (507 k-points) and 98 s (1,083 k-points) on 16 vCPUs (AMD EPYC)."]}}